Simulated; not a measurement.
{"material": "amorphous Ti₄₄Sc₃₁Ta₂₅ oxide", "family": "amorphous high-κ oxides", "design": {"base": "Ti", "second": "Sc", "second_percent": 31, "third": "Ta", "third_percent": 25, "fourth": null, "fourth_percent": 0, "nitrogen": 0}, "nominal_atomic_percent": {"O": 66.33, "Sc": 10.44, "Ta": 8.42, "Ti": 14.81}, "method": "One cell of this glass, which learned potentials quenched from the melt and DFT then relaxed. One cell's values scatter about the glass's. Springs kept the hot anions from pairing. So fast a quench leaves more disorder than a real glass has, and the composition may really crystallise or unmix. VASP then calculated the cells in r²SCAN+rVV10 at one k-point, without spin. A cell counts as relaxed if no force is over 0.15 eV/Å. A learned potential proposes how the ions follow a strain or a field, and directions in which it slides are pinned. That can leave one cell's modulus a fifth too high. The moduli are Voigt's averages, an upper bound. Neighbours are counted within 1.32 times the cation's usual distance to its three nearest anions, and their means are over the cations. The mean bond length averages each kind of bond's median. The formation energy is from the elements' crystals and molecules, whose runs had their own cutoff and k-meshes, with no correction. The electrons' responses are plain r²SCAN's. The spectrum is of independent electrons on a finer mesh, with the empty bands raised by HSE06's shift. Tauc's line is fitted where α is 30,000 to 200,000 per cm, and no gap is given where it ends well below the cells' lowest transitions. The index is at 633 nm, from ε∞ in a finite field, with that spectrum's dispersion.", "check_against_measurements": {"summary": "Against measurements on dense films and bulk glasses of oxides and oxynitrides, this method's mean error, and its root-mean-square error in a change, were: density 1% low and 5% (45 cases); Young's modulus 18% low and 21% (29 cases); index 1% high and 3% (34 cases); dielectric constant κ 3% low and 37% (76 cases); Tauc gap 13% low and 23% (31 cases, and 1 with no value). Over amorphous materials of all sorts, they were 1% high and 2% for 50 bond lengths, and 1% high and 13% for 53 coordination numbers. No formation energy or thermal conductivity was compared.", "properties": {"density": {"bar": "met", "least_change_taken_as_resolved": "12%"}, "Young's modulus": {"bar": "missed, with an error in a change of 21% (23% among films), against a bar of 11% and 64% for predicting no change", "least_change_taken_as_resolved": "26%"}, "refractive index": {"bar": "missed, with an error in a change of 4.1% among films, against a bar of 3.5% and 19% for predicting no change", "least_change_taken_as_resolved": "7%"}, "dielectric constant κ": {"bar": "missed, with an error in a change of 37% (45% among films), against a bar of 15% and 90% for predicting no change", "least_change_taken_as_resolved": "57%"}, "Tauc gap": {"bar": "missed, with an error in a change of 23%, against a bar of 9% and 39% for predicting no change", "least_change_taken_as_resolved": "26%"}, "mean bond length": {"bar": "missed, with an error in a change of 2.7% among films, against a bar of 2% and 22% for predicting no change", "least_change_taken_as_resolved": "4%"}, "mean coordination number": {"bar": "missed, with an error in a change of 13% (15% among films), against a bar of 10% and 69% for predicting no change", "least_change_taken_as_resolved": "17%"}}}, "atoms_in_the_cell": {"O": 65, "Sc": 10, "Ta": 8, "Ti": 15}, "density_g_per_cm3": 5.327, "youngs_modulus_gpa": 134.981, "mean_coordination": 5.939, "mean_bond_length_angstrom": 2.01, "formation_energy_ev_per_atom": -3.387, "static_dielectric_constant": 27.113, "refractive_index": 2.281, "tauc_gap_ev": 4.275, "bulk_modulus_gpa": 98.887, "shear_modulus_gpa": 53.038, "electronic_dielectric_constant": 4.952, "hse06_gap_between_levels_at_gamma_ev": 4.279, "failures": [], "structure_from_the_learned_potential": {"cubic_cell_side_angstrom": 10.456, "positions_angstrom": {"O": [[0.483, 10.03, 3.016], [2.644, 5.647, 0.861], [2.868, 3.018, 1.668], [7.113, 0.081, 8.209], [2.532, 6.645, 3.452], [9.215, 3.344, 7.224], [9.8, 9.808, 0.473], [4.724, 4.943, 2.453], [3.399, 7.62, 10.134], [9.203, 1.556, 3.886], [9.527, 0.885, 6.482], [6.721, 9.328, 5.254], [0.076, 6.716, 4.613], [9.722, 6.519, 6.947], [3.757, 2.977, 6.582], [2.6, 3.387, 9.623], [1.351, 1.848, 4.233], [5.274, 2.358, 1.685], [1.101, 1.377, 8.742], [5.494, 2.622, 4.483], [4.756, 8.175, 7.088], [3.351, 0.846, 0.672], [7.343, 8.129, 7.333], [9.429, 9.07, 5.295], [7.551, 3.849, 5.193], [1.281, 3.476, 7.12], [2.042, 0.48, 6.329], [10.452, 4.058, 10.145], [4.902, 7.944, 4.413], [8.436, 6.21, 1.276], [1.799, 8.257, 7.448], [9.622, 9.049, 7.724], [5.378, 1.577, 9.79], [4.664, 4.982, 7.77], [4.933, 4.421, 10.379], [7.501, 0.93, 0.714], [3.705, 1.217, 3.669], [2.399, 5.695, 6.066], [7.874, 8.253, 9.856], [8.344, 5.644, 9.185], [1.633, 9.363, 9.869], [0.325, 7.539, 1.826], [7.239, 1.194, 5.707], [6.581, 3.006, 7.838], [3.009, 3.774, 4.247], [7.417, 3.565, 10.186], [5.311, 9.494, 0.299], [4.438, 0.313, 5.92], [10.022, 3.972, 4.729], [5.75, 6.746, 9.694], [5.229, 7.244, 2.049], [10.309, 7.377, 9.661], [0.311, 1.836, 1.683], [8.279, 8.94, 2.298], [1.583, 8.822, 4.958], [2.744, 9.208, 2.039], [8.724, 3.603, 2.024], [1.95, 5.779, 8.728], [3.871, 9.952, 8.623], [5.065, 5.632, 5.174], [7.424, 6.958, 4.529], [9.129, 1.622, 9.189], [6.945, 5.714, 6.844], [6.012, 10.422, 2.954], [0.817, 4.47, 2.451]], "Sc": [[0.384, 0.251, 5.01], [2.074, 0.96, 2.376], [8.7, 5.565, 5.388], [5.921, 8.73, 8.934], [6.418, 4.937, 8.846], [9.196, 0.434, 1.999], [5.682, 3.896, 6.164], [6.582, 8.427, 3.254], [10.386, 10.323, 9.116], [1.374, 5.077, 4.436]], "Ta": [[1.479, 8.287, 3.067], [8.105, 9.969, 6.525], [0.134, 2.912, 8.507], [6.078, 7.255, 5.952], [2.833, 4.609, 7.47], [9.107, 7.985, 0.874], [4.519, 6.187, 0.592], [7.199, 1.841, 9.167]], "Ti": [[3.306, 9.571, 0.079], [4.036, 2.689, 0.086], [8.779, 7.227, 8.428], [8.733, 4.596, 0.472], [5.678, 0.741, 4.666], [1.673, 4.195, 0.816], [2.943, 1.812, 5.353], [5.801, 0.643, 1.187], [10.116, 3.029, 2.986], [4.308, 3.221, 3.113], [1.689, 7.506, 9.15], [3.338, 9.559, 7.005], [4.328, 6.357, 3.656], [0.241, 7.904, 6.055], [8.737, 2.568, 5.591]]}}, "structure_relaxed_by_dft": {"cubic_cell_side_angstrom": 10.444, "positions_angstrom": {"O": [[0.49, 10.025, 3.01], [2.627, 5.645, 0.861], [2.873, 3.022, 1.668], [7.12, 0.084, 8.203], [2.525, 6.634, 3.44], [9.215, 3.345, 7.236], [9.793, 9.804, 0.471], [4.72, 4.938, 2.431], [3.396, 7.61, 10.124], [9.207, 1.544, 3.895], [9.535, 0.89, 6.495], [6.7, 9.309, 5.25], [0.082, 6.717, 4.598], [9.71, 6.514, 6.929], [3.757, 2.97, 6.579], [2.556, 3.371, 9.613], [1.344, 1.866, 4.224], [5.26, 2.342, 1.681], [1.122, 1.365, 8.723], [5.48, 2.603, 4.484], [4.753, 8.17, 7.08], [3.326, 0.847, 0.659], [7.336, 8.124, 7.317], [9.414, 9.07, 5.277], [7.543, 3.846, 5.21], [1.282, 3.475, 7.094], [2.049, 0.482, 6.307], [10.423, 4.064, 10.152], [4.886, 7.931, 4.401], [8.403, 6.212, 1.278], [1.793, 8.253, 7.447], [9.602, 9.033, 7.712], [5.374, 1.586, 9.78], [4.661, 4.983, 7.743], [4.896, 4.408, 10.346], [7.496, 0.926, 0.698], [3.687, 1.205, 3.665], [2.415, 5.712, 6.041], [7.859, 8.241, 9.832], [8.337, 5.632, 9.181], [1.625, 9.342, 9.858], [0.327, 7.525, 1.812], [7.247, 1.184, 5.694], [6.579, 3.0, 7.825], [3.019, 3.776, 4.241], [7.391, 3.561, 10.181], [5.302, 9.489, 0.301], [4.45, 0.295, 5.924], [10.008, 3.972, 4.728], [5.74, 6.742, 9.685], [5.238, 7.23, 2.054], [10.292, 7.359, 9.652], [0.307, 1.843, 1.678], [8.273, 8.931, 2.29], [1.579, 8.812, 4.958], [2.754, 9.19, 2.034], [8.698, 3.599, 2.036], [1.95, 5.769, 8.71], [3.861, 9.942, 8.616], [5.086, 5.614, 5.165], [7.42, 6.955, 4.529], [9.142, 1.637, 9.19], [6.949, 5.719, 6.855], [6.035, 10.411, 2.956], [0.822, 4.457, 2.466]], "Sc": [[0.384, 0.265, 5.007], [2.068, 0.965, 2.367], [8.682, 5.562, 5.38], [5.926, 8.724, 8.927], [6.408, 4.936, 8.835], [9.177, 0.431, 2.002], [5.678, 3.877, 6.157], [6.578, 8.399, 3.24], [10.374, 10.319, 9.091], [1.375, 5.069, 4.426]], "Ta": [[1.472, 8.277, 3.061], [8.094, 9.951, 6.52], [0.159, 2.91, 8.516], [6.06, 7.25, 5.948], [2.829, 4.615, 7.448], [9.106, 7.978, 0.859], [4.511, 6.179, 0.597], [7.2, 1.844, 9.168]], "Ti": [[3.294, 9.554, 0.085], [4.014, 2.679, 0.077], [8.762, 7.206, 8.405], [8.708, 4.599, 0.481], [5.682, 0.715, 4.676], [1.658, 4.192, 0.824], [2.941, 1.833, 5.33], [5.799, 0.634, 1.189], [10.091, 3.027, 2.988], [4.329, 3.22, 3.103], [1.679, 7.495, 9.155], [3.32, 9.556, 6.997], [4.318, 6.335, 3.664], [0.242, 7.905, 6.042], [8.742, 2.571, 5.606]]}}, "run_times": ["melt and quench on the learned potential PET-MAD-S 1.6 (with VASP's single points, to correct its pressure), 6 runs (98 to 104 atoms): 3,354 to 4,027 s each on 4 vCPUs (Intel Xeon).", "r²SCAN+rVV10 relaxation in VASP, 6 runs (98 to 104 atoms): 282 to 7,412 s each on 16 vCPUs (AMD EPYC, Intel Xeon).", "r²SCAN response to a field in VASP, 4 runs (98 to 104 atoms): 1,078 to 4,043 s each on 16 vCPUs (AMD EPYC, Intel Xeon).", "r²SCAN+rVV10 force constants in VASP, 4 runs (98 to 104 atoms): 746 to 2,977 s each on 16 vCPUs (AMD EPYC, Intel Xeon).", "r²SCAN+rVV10 elastic constants in VASP, 5 runs (98 to 104 atoms): 978 to 2,597 s each on 16 vCPUs (AMD EPYC, Intel Xeon).", "HSE06 levels in VASP, 4 runs (98 to 104 atoms): 201 to 314 s each on 16 vCPUs (AMD EPYC, Intel Xeon).", "r²SCAN optical spectrum in VASP, 4 runs (98 to 104 atoms): 953 to 1,501 s each on 16 vCPUs (AMD EPYC).", "r²SCAN+rVV10 elastic constants in VASP, with no result: 1,032 s on 16 vCPUs (Intel Xeon)."]}